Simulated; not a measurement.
{"formula": "Sc3RhS6", "space_group": "R-3", "property": "band gap under pressure", "method": {"name": "r²SCAN, from cells of slightly less and more volume with the shape and atoms relaxed, at 0 K", "program": "dft", "known_error": "In our tests of r²SCAN on nine mostly stiff crystals without moments, the gap's dE/d ln V was on average 1.0 eV from the measured one and its dE/dP 7 meV per GPa, though a soft crystal's error per GPa can be many times that."}, "caution": "Some of these results are doubtful; see the notes after them.", "values": {"gap_slope_with_pressure_meV_per_GPa": -18.8, "gap_slope_with_log_volume_eV": 1.43, "least_direct_gap_slope_with_log_volume_eV": null, "hydrostatic_bulk_modulus_GPa": 76.1}, "structure": {"cell": {"a": 6.384, "c": 16.825}, "sites": [["Sc", "3a", 0, 0, 0], ["Sc", "6c", 0, 0, 0.3183], ["Rh", "3b", 0, 0, 0.5], ["S", "18f", 0.0146, 0.3164, 0.582]], "relaxed_in": "r²SCAN", "starting_structure": "a calculated one from the Alexandria database"}, "ground_state": {"method": "r²SCAN", "program": "dft", "energy_above_hull_meV_per_atom": 94, "band_gap_eV": 0.89, "magnetic_order": "none"}, "notes_on_the_results": {"notes": ["With 2% less and more volume (steps of 0.02 in ln V), and the shape and atoms relaxed, the pressure changes by +1.58 and −1.46 GPa, which is a bulk modulus of 76.1 GPa. Each 1% of volume changes a by 0.33% and c by 0.33%.", "The r²SCAN gap changes by −30 meV when squeezed and by +28 meV when stretched, so dE/d ln V is 1.43 eV and dE/dP is −18.8 meV per GPa.", "The least direct gap changes by −39 meV when squeezed and by +23 meV when stretched. Those make no single slope. The squeezed side alone gives a dE/d ln V of 1.97 eV and the stretched side 1.17, and neither counts as a result.", "The remaining notes are on the crystal's structure and ground state.", "At its size, the gap in r²SCAN is typically 20 to 40% too narrow, by our tests, and can be under half the real one."]}, "run_times": {"this_property": ["r²SCAN relaxation in a fixed cell, 5 runs (10 atoms, 6×6×6 k-mesh): from 5 s (1 step) to 9 s (3 steps) on 16 vCPUs (AMD EPYC), summing to 35 s.", "r²SCAN single point with band energies, 3 runs (10 atoms, 5×5×5 k-mesh): from 9 s (bands at 34 k-points) to 10 s (bands at 38 k-points) on 4 vCPUs, summing to 29 s.", "Together these used 11 vCPU-minutes."]}}